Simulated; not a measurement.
{"formula": "CrMnP", "space_group": "P-62m", "property": "magnetic ground state among collinear orders", "method": {"name": "r²SCAN", "program": "dft", "known_error": "On metals of V to Ni other than oxides and halides in our tests, it told rightly whether a magnet has a net moment or is an antiferromagnet in 82 of 96, made strong magnets' net moments 14% too large on average, and gave moments to 13 of 22 that have no magnetic order. Its competing phases and elements may have used any of our builds. Put on one zero, their energies agreed within 0.13 meV per atom in nine of ten, but about one magnetic run in fifty ended in another state."}, "notes": ["The moments are spins alone, and a site's is that within a sphere whose radius is about 0.4 of its atom's shortest bond.", "A label such as P1 counts that element's sites, in the structure's order.", "The polarisation is averaged over about 0.1 eV.", "Moments that are too large can reverse the polarisation's sign, as they do in iron.", "In our tests r²SCAN made most magnetic metals' net moments too large, a few by over half. A weak moment can be several times too large, and even a large one may not be real.", "r²SCAN's large moments on Mn made several metals' volumes over 5% too large in our tests."], "caution": "Some of these results are doubtful; see the notes after them.", "structure": {"cell": {"a": 6.15, "c": 3.598}, "sites": [["Cr", "3f", 0.2514, 0, 0], ["Mn", "3g", 0.5904, 0, 0.5], ["P", "1b", 0, 0, 0.5], ["P", "2c", "1/3", "2/3", 0]], "relaxed_in": "r²SCAN", "starting_structure": "a calculated one from the Open Quantum Materials Database"}, "values": {"magnetic_order": "ferrimagnetic", "kind_of_order_is_decided_in_this_method": true, "net_moment_μB_per_formula_unit": 1.44, "magnetisation_T": 0.43, "site_moments_μB": {"Cr": -2.02, "Mn": 3.62, "P1": 0.06}, "spin_polarisation_at_fermi_level_percent": 29, "list_of_orders": [{"order": "the ground state's order (spins opposed in none of the Cr–Cr pairs at 2.68 Å and all of the Cr–Mn pairs at 2.75 Å)", "energy_meV_per_magnetic_atom": -162}, {"order": "spins opposed in 2/3 of the Cr–Cr pairs at 2.68 Å and all of the Cr–Mn pairs at 2.75 Å", "energy_meV_per_magnetic_atom": -80}, {"order": "spins opposed in 2/3 of the Cr–Cr pairs at 2.68 Å and none of the Cr–Mn pairs at 2.75 Å", "energy_meV_per_magnetic_atom": -52}, {"order": "parallel spins", "energy_meV_per_magnetic_atom": 0}]}, "ground_state": {"method": "r²SCAN", "program": "dft", "energy_above_hull_meV_per_atom": 0}, "notes_on_the_results": {"notes": ["By their coarse meshes of k-points, the list's energies can be several meV off.", "Spins are parallel out to 2.68 Å, and opposed in all of the Cr–Mn pairs at 2.75 Å and in all at 2.84 Å.", "This is the lowest state found from 26 collinear starts. The list's distances and energies, per Cr or Mn atom, are from rougher runs with fewer k-points, on one structure close to the final one. With the two compared states relaxed and with the full k-points, this state lies 15.3 meV per Cr or Mn atom below the state whose large Mn spins are parallel. The list leaves out further states, from −47 up."]}}